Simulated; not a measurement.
{"formula": "K2SnTe3", "space_group": "Cmce", "property": "Bader charges", "method": {"name": "r²SCAN+rVV10, with Bader's analysis of the density", "program": "our DFT code", "known_error": "In our tests on over 100 crystals, our DFT code's and VASP's mean charges of an element differed by 0.01 e in the median, and by about 0.3 e at most, in perchlorates, where our DFT code's match a calculation with all the electrons."}, "notes": ["Sites are numbered by element in the order of the structure's list, and are given only where an element's atoms differ by 0.05 e or more.", "A Bader charge is not an oxidation state: in a salt it's usually smaller, and in an alloy it also counts how the atoms share the space.", "Our own script averages the atoms' charges, and gives any maximum of the density on a bond between two like atoms of a non-metal or metalloid to those atoms.", "The values leave out spin–orbit coupling.", "The remaining notes are on the crystal's structure and ground state.", "The gap in r²SCAN+rVV10 is typically 20 to 30% too narrow, by our tests.", "With spin–orbit coupling a gap in r²SCAN+rVV10 is usually too narrow, so it needn't be nearer the real one than the gap without."], "caution": "The crystal's structure or ground state is in some doubt; see the notes after the results.", "structure": {"cell": {"a": 23.043, "b": 8.608, "c": 8.645}, "sites": [["K", "8d", 0.0775, 0, 0], ["K", "8d", 0.2338, 0, 0], ["Sn", "8d", 0.415, 0, 0], ["Te", "8f", 0, 0.1689, 0.3308], ["Te", "16g", 0.1506, 0.1877, 0.6875]], "relaxed_in": "r²SCAN+rVV10", "starting_structure": "a measured one from the Crystallography Open Database"}, "values": {"mean_charges_e": {"K": 0.79, "Sn": 0.79, "Te": -0.79}, "charges_of_unlike_sites_e": {"Te1": -0.61, "Te2": -0.88}, "mean_basin_volumes_Å3": {"K": 22.5, "Sn": 24.2, "Te": 48.4}}, "ground_state": {"method": "r²SCAN+rVV10", "program": "our DFT code", "energy_above_hull_meV_per_atom": 0, "magnetic_order": "none"}, "notes_on_the_results": {"notes": ["The remaining notes are on the crystal's structure and ground state.", "An estimate puts this formula's other structure higher. It rests on a stored DFT result in our DFT code's r²SCAN, shifted by a fit to the scale of our DFT code's r²SCAN+rVV10. Only the shift depends on a structure that a learned potential relaxed.", "The ground state's band edges weren't searched for again with spin–orbit coupling, so its gap with that may be too wide."]}, "run_times": {"this_property": ["Our DFT code, r²SCAN+rVV10 single point with Bader charges (24 atoms, 75 k-points): 28 s on 16 vCPUs (AMD EPYC)."]}}